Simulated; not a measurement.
{"formula": "C5H11NO", "space_group": "Fdd2", "property": "effective masses", "method": {"name": "r²SCAN+rVV10 without spin–orbit coupling or phonons, as the bare bands' conductivity masses, averaged over each edge's carriers at 300 K", "program": "The DFT code and BoltzTraP2 26.3.1"}, "notes": ["A carrier's mass is the harmonic mean over directions.", "The distance to the next band is the least at one k-point, among the states within 0.1 eV of the edge.", "The remaining notes are on the crystal's structure and ground state.", "In a crystal of molecules, the gap in r²SCAN+rVV10 was typically 35 to 45% narrower than by G₀W₀ in our tests."], "values": {"electron_mass_mₑ": 3.7, "electron_masses_by_direction_mₑ": {"along c": 2.6, "along a": 4.5, "along b": 4.8}, "electron_density_of_states_mass_mₑ": 3.5, "effective_density_of_conduction_states_at_300_K_per_cm3": 1.7e+20, "conduction_bottom_at": "Γ", "distance_to_the_next_conduction_band_eV": 0.0, "hole_mass_mₑ": 3.4, "hole_masses_by_direction_mₑ": {"along b": 2.9, "along c": 2.9, "along a": 5.2}, "hole_density_of_states_mass_mₑ": 3.2, "effective_density_of_valence_states_at_300_K_per_cm3": 1.5e+20, "valence_top_at": "Γ", "distance_to_the_next_valence_band_eV": 0.0}, "structure": {"cell": {"a": 18.451, "b": 20.541, "c": 5.866}, "sites": [["C", "16b", 0.0452, 0.1005, 0], ["C", "16b", 0.0747, 0.068, 0.2131], ["C", "16b", 0.0989, 0.3063, 0.0357], ["C", "16b", 0.1072, 0.1171, 0.839], ["C", "16b", 0.1211, 0.0092, 0.1533], ["H", "16b", 0.0095, 0.0655, 0.9107], ["H", "16b", 0.0192, 0.3241, 0.4288], ["H", "16b", 0.0299, 0.0538, 0.3251], ["H", "16b", 0.0427, 0.2365, 0.2038], ["H", "16b", 0.0539, 0.3177, 0.9217], ["H", "16b", 0.0869, 0.4706, 0.5785], ["H", "16b", 0.0858, 0.1381, 0.6815], ["H", "16b", 0.1079, 0.1036, 0.3051], ["H", "16b", 0.108, 0.4038, 0.1703], ["H", "16b", 0.1043, 0.2391, 0.5575], ["H", "16b", 0.1159, 0.0212, 0.696], ["O", "16b", 0.0046, 0.1557, 0.0664], ["N", "16b", 0.0705, 0.2778, 0.2467]], "relaxed_in": "r²SCAN+rVV10", "starting_structure": "a measured one from the Crystallography Open Database"}, "ground_state": {"method": "r²SCAN+rVV10", "program": "dft", "energy_above_hull_meV_per_atom": 107, "magnetic_order": "none"}, "notes_on_the_results": {"notes": ["The remaining notes are on the crystal's structure and ground state.", "Its volume ends 6% smaller than in the measured structure from which it began. The calculation leaves out thermal and zero-point expansion.", "Another structure of this formula, a measured one (COD 4318476) in space group P2_1/c, made of separate C₅H₁₁ON molecules whose atoms are bonded differently, lies 57 meV per atom below the crystal."], "on_the_method": {"known_error": "We have no test on crystals of molecules or on bands as narrow as its electrons' and holes', whose masses depend strongly on the functional, and whose real carriers often hop as small polarons."}}, "run_times": {"this_property": ["r²SCAN+rVV10 single point with band energies, 5 runs (72 atoms, 24 k-points): from 38 s (bands at 102 k-points) to 92 s (bands at 320 k-points) on 16 vCPUs, summing to 5.4 min.", "BoltzTraP2, band interpolation and Boltzmann transport (72 atoms, 6 bands, 300 irreducible k-points): 4 s on 4 vCPUs (Intel Xeon).", "Together these used 87 vCPU-minutes."]}}